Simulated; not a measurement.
{"formula": "Mg3Cu2Ga3", "space_group": "Cmcm", "property": "optical response and colour of a metal", "method": {"name": "r²SCAN", "program": "dft", "known_error": "In our tests on 21 metals, its reflectance near 633 nm missed the measured one by 4 percentage points in the median, but by 19 to 28 in copper, TiN and AuAl₂, and in an earlier test by 38 in VN."}, "notes": ["The spectrum is that of independent particles, without local fields or spin–orbit coupling. The free electrons' damping isn't calculated, but taken as 0.1 eV. The transitions between bands are smeared by 0.1 eV, and their lifetimes, which would smooth peaks and dips, are left out.", "A reflectance is a flat surface's at normal incidence, and the colour is that of its mirror reflection in daylight. They and ε are means over polarisations. The film is free-standing and has that mean ε, and the sunlight is AM1.5G. The sphere is far smaller than the wavelength, and a value for a range is a mean over photon energy. The dip is the lowest clear local minimum from 390 to 750 nm, and its place is only rough.", "r²SCAN puts the filled d bands of Cu too high, so any transitions from them begin too low, in a true metal by some tenths of an eV.", "The lowest plasmon is taken as the first energy at which ε₁ rises through zero with an ε₂ under 2, or under 5 if that zero is sharp. The strongest peak of energy loss can lie far higher. Over 8 eV ε₁ often grazes zero, so the plasmon can be many eV wide, and another zero could have counted. Its energy hasn't been tested against measurement."], "structure": {"cell": {"a": 4.143, "b": 9.69, "c": 13.525}, "sites": [["Mg", "4c", 0, 0.1463, 0.25], ["Mg", "8f", 0, 0.4228, 0.1124], ["Cu", "8f", 0, 0.2888, 0.6053], ["Ga", "4c", 0, 0.8574, 0.25], ["Ga", "8f", 0, 0.1232, 0.0392]], "relaxed_in": "r²SCAN", "starting_structure": "a calculated one from the Alexandria database"}, "values": {"unscreened_plasma_energy_of_free_electrons_eV": 5.51, "least_unscreened_plasma_energy_over_polarisations_eV": 4.86, "polarisation_of_plasmon_and_onset": "along a", "lowest_plasmon_eV": 13.54, "interband_onset_eV": null, "reflectance_percent": {"450 nm": 69, "550 nm": 66, "633 nm": 70, "650 nm": 71}, "permittivity_at_633_nm": {"ε1": -16, "ε2": 21}, "dip_in_reflectance": {"wavelength_nm": 520, "reflectance_percent": 66}, "interband_ε2": {"0.5 eV": 132, "0.75 eV": 86, "1 eV": 51, "1.25 eV": 39, "1.5 eV": 28, "2 eV": 20, "3 eV": 14, "5 eV": 3.4}, "plasmonic_quality_−ε1/ε2_at_633_nm": 0.73, "colour_CIELAB": {"L*": 85, "a*": 3, "b*": -1, "C*": 3}, "sunlight_absorbed_by_an_opaque_piece_percent": 26, "daylight_through_a_10_nm_film_percent": 20, "width_of_hyperbolic_range_eV": 0.0, "absorption_of_a_small_sphere_in_water_um2_per_um3": {"400 to 700 nm": 12, "700 to 1350 nm": 2.9}, "mean_interband_ε2_from_800_to_2500_nm": 62}, "ground_state": {"method": "r²SCAN", "program": "dft", "energy_above_hull_meV_per_atom": 45, "magnetic_order": "none"}, "notes_on_the_results": {"notes": ["The free electrons' plasma energy is 5.51 eV (6.6 along a, 4.9 along b and 4.9 along c). The plasmon is given for light polarised along a, where the crystal conducts best. That polarisation's ε₁ first rises through zero at 2.39 eV, but with an ε₂ of 17 that is too damped to count as a plasmon. The lowest zero that is sharp, or has little loss, is the plasmon at 13.54 eV.", "For light polarised along a, the ε₂ of the transitions between bands is already over 1 at 0.3 eV, the lowest energy that is looked at, so no onset is given. A clear window, in which it stays under 1 just above the plasmon, is looked for only where the plasmon lies under 5 eV.", "At 633 nm, by axis, ε is −9.9 + 16i along a, −16 + 25i along b and −21 + 23i along c. Depending on the polarisation, it reflects 65% along a, 71% along b and 76% along c, a contrast of 11 points.", "The absorption of a small sphere of it in water has no strong, clear peak between 0.5 and 5 eV, but rises to 109 μm² per μm³ by 5 eV. The sphere's plasmon needs ε₁ near −3.5 and a small ε₂.", "From 2.40 eV to 2.53 eV, ε₁ is negative for one polarisation and positive for another. But to count as hyperbolic it has to be larger in size than ε₂ in both, and no such range is 0.05 eV wide. Within that stretch it comes nearest at 2.48 eV, where ε is 1.1 + 21i along a, −13 + 19i along b and −17 + 14i along c."]}, "run_times": {"this_property": ["r²SCAN single point with independent-particle optics (16 atoms, 288 k-points, 144-point k-mesh for the optics, 192 bands, k·p interpolation between the k-points): 73 s on 16 vCPUs (AMD EPYC)."]}}